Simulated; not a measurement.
{"formula": "InGaBi", "space_group": "I4mm", "property": "optical response and colour of a metal", "method": {"name": "r²SCAN+rVV10", "program": "dft", "known_error": "In our tests on 21 metals, its reflectance near 633 nm missed the measured one by 4 percentage points in the median, but by 19 to 28 in copper, TiN and AuAl₂, and in an earlier test by 38 in VN."}, "notes": ["The spectrum is that of independent particles, without local fields or spin–orbit coupling. The free electrons' damping isn't calculated, but taken as 0.1 eV. The transitions between bands are smeared by 0.1 eV, and their lifetimes, which would smooth peaks and dips, are left out.", "A reflectance is a flat surface's at normal incidence, and the colour is that of its mirror reflection in daylight. They and ε are means over polarisations. The film is free-standing and has that mean ε, and the sunlight is AM1.5G. The sphere is far smaller than the wavelength, and a value for a range is a mean over photon energy.", "The lowest plasmon is taken as the first energy at which ε₁ rises through zero with an ε₂ under 2, or under 5 if that zero is sharp. The strongest peak of energy loss can lie far higher. Over 8 eV ε₁ often grazes zero, so the plasmon can be many eV wide, and another zero could have counted. Its energy hasn't been tested against measurement."], "structure": {"cell": {"a": 3.439, "c": 12.85}, "sites": [["In", "2a", 0, 0, 0], ["Ga", "2a", 0, 0, 0.354], ["Bi", "2a", 0, 0, 0.6917]], "relaxed_in": "r²SCAN+rVV10", "starting_structure": "a calculated one from the Alexandria database"}, "values": {"unscreened_plasma_energy_of_free_electrons_eV": 8.86, "least_unscreened_plasma_energy_over_polarisations_eV": 7.97, "polarisation_of_plasmon_and_onset": "across c", "lowest_plasmon_eV": 12.23, "interband_onset_eV": null, "reflectance_percent": {"450 nm": 85, "550 nm": 82, "633 nm": 80, "650 nm": 80}, "permittivity_at_633_nm": {"ε1": -32, "ε2": 35}, "interband_ε2": {"0.5 eV": 52, "0.75 eV": 44, "1 eV": 76, "1.25 eV": 70, "1.5 eV": 49, "2 eV": 34, "3 eV": 9.5, "5 eV": 2.2}, "plasmonic_quality_−ε1/ε2_at_633_nm": 0.91, "colour_CIELAB": {"L*": 93, "a*": -1, "b*": -2, "C*": 2}, "sunlight_absorbed_by_an_opaque_piece_percent": 17, "daylight_through_a_10_nm_film_percent": 9, "width_of_hyperbolic_range_eV": 0.0, "absorption_of_a_small_sphere_in_water_um2_per_um3": {"400 to 700 nm": 4.7, "700 to 1350 nm": 1.7}, "mean_interband_ε2_from_800_to_2500_nm": 59}, "ground_state": {"method": "r²SCAN+rVV10", "program": "dft", "energy_above_hull_meV_per_atom": 160, "magnetic_order": "none"}, "notes_on_the_results": {"notes": ["The free electrons' plasma energy is 8.86 eV (9.3 across c and 8.0 along c). The plasmon is given for light polarised across c, where the crystal conducts best. With the transitions between bands, the lowest plasmon lies at 12.23 eV, where that polarisation's ε₁ rises through zero and ε₂, with the free electrons' part, is 0.30.", "Up to 8 eV, the mean ε₂ of the transitions between bands has a local peak of 83 at 1.1 eV. For light polarised across c, the ε₂ of the transitions between bands is already over 1 at 0.3 eV, the lowest energy that is looked at, so no onset is given. A clear window, in which it stays under 1 just above the plasmon, is looked for only where the plasmon lies under 5 eV.", "At 633 nm, by axis, ε is −38 + 30i across c and −18 + 43i along c. Depending on the polarisation, it reflects 83% across c and 73% along c, a contrast of 11 points by the unrounded values.", "The absorption of a small sphere of it in water has no strong, clear peak between 0.5 and 5 eV, but rises to 62 μm² per μm³ by 5 eV. The sphere's plasmon needs ε₁ near −3.5 and a small ε₂."]}, "run_times": {"this_property": ["r²SCAN+rVV10 single point with independent-particle optics (3 atoms, 800 k-points, 400-point k-mesh for the optics, 45 bands, k·p interpolation between the k-points): 35 s on 4 vCPUs (Intel Xeon)."]}}